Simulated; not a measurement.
{"formula": "TbCo2B2", "space_group": "I4/mmm", "property": "surface energy and work function", "of": {"face": "(1 0 1)", "termination": "B, with Co at 0.31 Å beneath it as cut"}, "method": {"name": "r²SCAN on a slab", "program": "our DFT code", "known_error": "In our r²SCAN tests, work functions were 0.2 eV too low on average and up to 0.7 (37 faces of 16 crystals), and five elements' mean surface energies within 21% of measurement; compounds' are untested."}, "notes": ["The slab has no spin, so any moment that Co would take up at the face is left out.", "The surface stress is rough: in our test on one face of a metal, it went from 0.8 to 1.9 N/m with the mesh and the thickness.", "The slab is bare and stoichiometric. A learned potential (PET-OMat) chose its cut and starting positions, from which r²SCAN relaxed it. A reconstruction may have been missed, and no other thickness was tried.", "The remaining notes are on the crystal's structure and ground state.", "Tb is calculated as trivalent, with its 4f electrons held in the core, so their moment and levels are left out. Its PAW file is pslibrary's, regenerated with an added f projector that was set by agreement with VASP."], "caution": "Some of these results are doubtful; see the notes after them.", "structure": {"cell": {"a": 3.534, "c": 9.434}, "sites": [["Tb", "2a", 0, 0, 0], ["Co", "4d", 0, 0.5, 0.25], ["B", "4e", 0, 0, 0.3445]], "relaxed_in": "r²SCAN", "starting_structure": "a calculated one from the Materials Project", "slab": {"atoms": 25, "thickness_A": 16.5, "surface_cell": {"a": 3.53, "b": 5.34, "gamma": 109.3}}}, "values": {"surface_energy_J_per_m2": 2.68, "work_function_eV": 4.84, "tensile_surface_stress_averaged_over_directions_N_per_m": 1.1, "outer_atoms_move_out_from_slab_middle_A": {"B": -0.13}}, "ground_state": {"method": "r²SCAN", "program": "our DFT code", "energy_above_hull_meV_per_atom": 0, "magnetic_order_without_4f_moments": "none"}, "notes_on_the_results": {"notes": ["Those differ slightly, which adds to the error of any difference between the runs, and can by itself fail a check.", "The cut breaks 22.5 Tb–B (2.90 Å), 11.2 Co–B (1.98 Å), 11.2 Co–Co (2.50 Å), 11.2 Tb–Co (2.95 Å) and 5.6 Tb–Tb (3.53 Å) bonds per nm², for the two new faces together.", "The remaining notes are on the crystal's structure and ground state.", "Learned potentials relaxed some other structures of this formula and put them higher, and DFT didn't calculate them, so one may still be lower."]}, "run_times": {"this_property": ["The learned potential PET-OMat, first guess at the structure, which DFT may not use (5 atoms): 11 s on 4 vCPUs (AMD EPYC).", "The learned potential PET-OMat, screening and relaxations of candidate slabs, 3 runs (at most 112 atoms): from 41 s (1 face) to 1.8 min (12 faces) on 16 vCPUs, summing to 3.2 min.", "Our DFT code, r²SCAN relaxation in a fixed cell, 4 runs (cell with vacuum): from 10 s (15 atoms, 121 k-points, 5 steps) to 1.9 min (25 atoms, 121 k-points, 6 steps) on 16 vCPUs, summing to 4.0 min.", "Our DFT code, r²SCAN single point, 4 runs: from 53 s (5 atoms, 5,120 k-points) to 97 s (5 atoms, 3,584 k-points) on 4 vCPUs (Intel Xeon), summing to 4.5 min.", "Our DFT code, r²SCAN single point, 3 runs: from 10 s (10 atoms, 1,694 k-points) to 2.6 min (30 atoms, 128 k-points, cell with vacuum) on 16 vCPUs, summing to 3.2 min.", "Our DFT code, r²SCAN single point (30 atoms, 121 k-points, cell with vacuum): 76 s on 16 vCPUs (Intel Xeon).", "Together these used 3.5 vCPU-hours.", "These runs were for 4 cuts of its faces together."]}}